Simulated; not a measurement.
{"formula": "Mg12IrIn6", "space_group": "R-3", "property": "relaxed structure and formation energy", "method": {"name": "r²SCAN", "program": "dft", "known_error": "On alloys and other crystals with few anions or none in our tests, it missed measured formation enthalpies by 0.05 eV per atom and volumes by 1.5% on average. Its competing phases and elements may have used any of our builds. Put on one zero, their energies agreed within 0.13 meV per atom in nine of ten, but about one magnetic run in fifty ended in another state."}, "notes": ["A learned potential took the relaxation's first steps, and DFT finished it. No distortion of lower symmetry was looked for, except any that an order of spins or orbitals brings, so the crystal may be unstable against one.", "The values with spin–orbit coupling rest on a further run, with no atom moved. All the others leave it out.", "The hull is built from a list of measured and predicted phases of these elements, in the same method. Most of those were relaxed by a learned potential and then loosely by DFT, which in a few left the potential's cell as it was.", "In our tests the cohesive energies of 22 transition metals missed by 0.4 eV per atom on average, and a compound carries its elements' errors in proportion.", "The states at the Fermi level are averaged over about 0.1 eV.", "A label such as Mg1 counts that element's sites, in the structure's order.", "The formation energy is relative to hcp Mg, fcc Ir and tetragonal In.", "Our list of phases has no other structure of this formula, so none was compared."], "values": {"formation_energy_eV_per_atom": -0.112, "energy_above_hull_meV_per_atom": 71, "cohesive_energy_eV_per_atom": 2.33, "band_gap_eV": 0.0, "states_at_fermi_level_per_eV_per_atom": 0.31, "unenhanced_sommerfeld_coefficient_mJ_per_K2_per_mol_of_atoms": 0.74, "density_g_per_cm3": 4.7, "volume_Å3_per_atom": 21.81, "magnetic_order": "none", "formation_energy_with_spin_orbit_eV_per_atom": -0.111, "band_gap_with_spin_orbit_eV": 0.0, "states_at_fermi_level_with_spin_orbit_per_eV_per_atom": 0.32, "dimensions_of_bonding": 3, "is_polar": false, "nearest_neighbours_Å": {"Mg–Ir": 2.85, "Mg–In": 2.96}, "neighbours": {"Mg1": "1 Ir at 2.85 Å, 5 Mg at 2.99 to 3.48 Å and 5 In at 3.04 to 3.37 Å", "Mg2": "4 In at 2.96 to 3.13 Å and 7 Mg at 3.05 to 3.48 Å", "Ir": "6 Mg at 2.85 Å and 6 In at 2.98 Å [icosahedron]", "In": "9 Mg at 2.96 to 3.37 Å, 1 Ir at 2.98 Å and 2 In at 3.12 Å [distorted icosahedron]"}, "lowest_mixture_of_other_formulas": [{"formula": "Mg6IrIn2", "space_group": "P-62m", "share_of_atoms": 0.474, "formation_energy_eV_per_atom": -0.241, "structure_is_by_analogy": true}, {"formula": "Mg2In", "space_group": "P-62m", "share_of_atoms": 0.316, "formation_energy_eV_per_atom": -0.13, "structure_is_from": "the Materials Project"}, {"formula": "MgIn", "space_group": "P4/mmm", "share_of_atoms": 0.21, "formation_energy_eV_per_atom": -0.136, "structure_is_from": "the Materials Project"}], "energy_above_that_mixture_meV_per_atom": 71}, "structure": {"cell": {"a": 10.562, "c": 12.866}, "sites": [["Mg", "18f", 0.038, 0.179, 0.8234], ["Mg", "18f", 0.0604, 0.8528, 0.4091], ["Ir", "3a", 0, 0, 0], ["In", "18f", 0.0281, 0.432, 0.7095]], "relaxed_in": "r²SCAN", "before_relaxation": {"source": "a calculated one from the Alexandria database", "space_group": "R-3", "cell": {"a": 10.685, "c": 12.89}, "sites": [["Mg", "18f", 0.0384, 0.179, 0.8239], ["Mg", "18f", 0.059, 0.854, 0.4083], ["Ir", "3a", 0, 0, 0], ["In", "18f", 0.0271, 0.4309, 0.7102]]}}, "notes_on_the_results": {"notes": ["No moments survive from a start with parallel spins."]}, "run_times": {"relaxation_and_ground_state": ["The learned potential PET-MAD, first guess at the structure, which DFT may not use (19 atoms): 16 s on 4 vCPUs (AMD EPYC).", "r²SCAN single point, 2 runs (19 atoms): 13 s (81 k-points, light settings) and 36 s (3×3×3 k-mesh, spin-polarised) on 4 vCPUs (Intel Xeon).", "r²SCAN single point, 2 runs (19 atoms): 12 s (81 k-points, spin-polarised, light settings) and 19 s (250 k-points) on 16 vCPUs (Intel Xeon).", "r²SCAN relaxation, 2 runs (19 atoms): 14 s (250 k-points, 4 steps) and 16 s (108 k-points, 5 steps) on 16 vCPUs.", "r²SCAN single point with band energies (19 atoms, 108 k-points, bands at 100 k-points): 20 s on 16 vCPUs (Intel Xeon).", "r²SCAN single point with density of states (19 atoms, 54 k-points, 432-point k-mesh for the density of states): 14 s on 16 vCPUs (Intel Xeon).", "r²SCAN+SOC single point with density of states (19 atoms, 54 k-points, 432-point k-mesh for the density of states): 56 s on 16 vCPUs (Intel Xeon).", "Together these used 45 vCPU-minutes."]}}